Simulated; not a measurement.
{"formula": "NbCuGe", "space_group": "P4/nmm", "property": "electric field gradients and quadrupole couplings", "method": {"name": "r²SCAN", "program": "dft", "known_error": "In our tests on 74 crystals, 83 quadrupole couplings of various elements lay typically 10% from the measured ones, and within 25% four times in five, though small ones can be far off."}, "notes": ["The gradients are for atoms at rest. Vzz is the tensor's principal value of largest size. A coupling is the size of eQVzz/h, for the isotope's tabulated quadrupole moment Q (Stone, IAEA, INDC(NDS)-0833, 2021)."], "caution": "Some of these results are doubtful; see the notes after them.", "structure": {"origin_choice": 2, "cell": {"a": 3.611, "c": 6.776}, "sites": [["Nb", "2c", 0.25, 0.25, 0.3659], ["Cu", "2a", 0.75, 0.25, 0], ["Ge", "2c", 0.25, 0.25, 0.7572]], "relaxed_in": "r²SCAN", "starting_structure": "a calculated one from the Open Quantum Materials Database"}, "values": {"sites": {"Nb": {"Vzz_1e21_V_per_m2": -2.03, "asymmetry": 0.0, "isotope": "93Nb", "quadrupole_coupling_size_MHz": 15.7, "highest_NQR_line_MHz": 2.62}, "Cu": {"Vzz_1e21_V_per_m2": 1.02, "asymmetry": 0.0, "Vzz_axis": "along c", "isotope": "63Cu", "quadrupole_coupling_size_MHz": 5.42, "highest_NQR_line_MHz": 2.71}, "Ge": {"Vzz_1e21_V_per_m2": 1.05, "asymmetry": 0.0, "isotope": "73Ge", "quadrupole_coupling_size_MHz": 4.96, "highest_NQR_line_MHz": 0.827}}}, "ground_state": {"method": "r²SCAN", "program": "dft", "energy_above_hull_meV_per_atom": 0, "magnetic_order": "none"}, "notes_on_the_results": {"notes": ["By Löwdin's projections, Cu's d orbitals hold 9.71 electrons, and dxy + dx²−y² − (dxz + dyz)/2 − dz² is +0.04, with z along the axis of Vzz. These counts move charge from anions to cations, so they compare only between sites with like neighbours, and to about 0.03 electron. A positive imbalance makes Vzz more positive, but uneven p orbitals, which aren't counted, often outweigh it.", "At Nb and Ge, a coarser mesh of k-points may change the gradient by up to a quarter, or by 0.04 × 10²¹ V/m² where it is small."]}, "run_times": {"this_property": ["r²SCAN single point with electric field gradients (6 atoms, 4,536 k-points): 12 s on 16 vCPUs (AMD EPYC).", "r²SCAN single point with electric field gradients (6 atoms, 2,028 k-points): 21 s on 4 vCPUs (AMD EPYC).", "r²SCAN single point (6 atoms, 968 k-points): 17 s on 4 vCPUs (AMD EPYC).", "Together these used 5.7 vCPU-minutes."]}}